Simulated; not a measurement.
{"series": "Responses to fields and strains: ZrO2 with 2 Er on cation sites and 1 anion vacancy, in a cell of 32 formula units, as a (001) film", "what_changes": "the strain", "about": "These values are gathered from the members' own records, and the series may have further members that aren't given here. A pair of members is compared in the methods that have both. The methods disagree on it if two put it in opposite orders, each by more than any stated margin, and it's otherwise too close to tell if one is within that margin. Signs are counted likewise. A percentage is null where the mean size is within the margin. Agreement between methods doesn't show that they're right.", "quantities": [{"quantity": "the polar phase's static permittivity normal to the film", "methods_and_checks": ["DFT, for one domain at 0 K, from structures that the learned potential PET-MAD proposed. Each functional has its own relaxations. Against measurements, the static permittivity of stress-free cells in r²SCAN+rVV10 had errors of −31 to +145% (8 values) in HfO2 and its alloys and −11 to +27% (6 values) in ZrO2 and its alloys."], "members": [{"member": "-2%", "r²SCAN+rVV10": 27.9, "r²SCAN": 28.2, "PBEsol": 28.7, "LDA": 28.6}, {"member": "0%", "r²SCAN+rVV10": 28.0, "r²SCAN": 28.7, "PBEsol": 28.7, "LDA": 27.4}, {"member": "2%", "r²SCAN+rVV10": 29.7, "r²SCAN": 31.0, "PBEsol": 30.4, "LDA": 28.0}], "agreement": {"margin": 0.3, "all methods": {"on_each_member's_sign": {"agree": 3, "disagree": 0}, "on_each_pair's_order": {"agree": 1, "disagree": 2}}, "r²SCAN against r²SCAN+rVV10": {"on_each_member's_sign": {"agree": 3, "disagree": 0}, "on_each_pair's_order": {"agree": 2, "disagree": 0, "too_close_to_tell": 1}, "mean_difference": 0.767, "mean_absolute_difference_as_percent_of_the_mean_size": 2.7, "mean_absolute_difference_in_changes_between_members_as_percent_of_their_mean_size": 55.6}, "PBEsol against r²SCAN+rVV10": {"on_each_member's_sign": {"agree": 3, "disagree": 0}, "on_each_pair's_order": {"agree": 2, "disagree": 0, "too_close_to_tell": 1}, "mean_difference": 0.733, "mean_absolute_difference_as_percent_of_the_mean_size": 2.6, "mean_absolute_difference_in_changes_between_members_as_percent_of_their_mean_size": 5.6}, "LDA against r²SCAN+rVV10": {"on_each_member's_sign": {"agree": 3, "disagree": 0}, "on_each_pair's_order": {"agree": 1, "disagree": 1, "too_close_to_tell": 1}, "mean_difference": -0.533, "mean_absolute_difference_as_percent_of_the_mean_size": 3.5, "mean_absolute_difference_in_changes_between_members_as_percent_of_their_mean_size": 133.3}}}, {"quantity": "the polar phase's e33, in C/m²", "methods_and_checks": ["DFT, for one domain at 0 K, from structures that the learned potential PET-MAD proposed. Each functional has its own relaxations. Signs are for an axis along the polarisation, as counted from the fluorite structure. This quantity wasn't checked against measurements in HfO2 or ZrO2."], "members": [{"member": "-2%", "r²SCAN+rVV10": -0.92, "r²SCAN": -0.65, "PBEsol": -0.79, "LDA": -1.08}, {"member": "0%", "r²SCAN+rVV10": -1.49, "r²SCAN": -1.28, "PBEsol": -1.37, "LDA": -1.61}, {"member": "2%", "r²SCAN+rVV10": -2.07, "r²SCAN": -1.95, "PBEsol": -1.97, "LDA": -2.12}], "agreement": {"margin": 0.015, "all methods": {"on_each_member's_sign": {"agree": 3, "disagree": 0}, "on_each_pair's_order": {"agree": 3, "disagree": 0}}, "r²SCAN against r²SCAN+rVV10": {"on_each_member's_sign": {"agree": 3, "disagree": 0}, "on_each_pair's_order": {"agree": 3, "disagree": 0}, "mean_difference": 0.2, "mean_absolute_difference_as_percent_of_the_mean_size": 13.4, "mean_absolute_difference_in_changes_between_members_as_percent_of_their_mean_size": 13.0}, "PBEsol against r²SCAN+rVV10": {"on_each_member's_sign": {"agree": 3, "disagree": 0}, "on_each_pair's_order": {"agree": 3, "disagree": 0}, "mean_difference": 0.117, "mean_absolute_difference_as_percent_of_the_mean_size": 7.8, "mean_absolute_difference_in_changes_between_members_as_percent_of_their_mean_size": 2.6}, "LDA against r²SCAN+rVV10": {"on_each_member's_sign": {"agree": 3, "disagree": 0}, "on_each_pair's_order": {"agree": 3, "disagree": 0}, "mean_difference": -0.11, "mean_absolute_difference_as_percent_of_the_mean_size": 7.4, "mean_absolute_difference_in_changes_between_members_as_percent_of_their_mean_size": 9.6}}}, {"quantity": "the polar phase's d33 with its plane clamped, in pm/V", "methods_and_checks": ["DFT, for one domain at 0 K, from structures that the learned potential PET-MAD proposed. Each functional has its own relaxations. Signs are for an axis along the polarisation, as counted from the fluorite structure. This quantity wasn't checked against measurements in HfO2 or ZrO2."], "members": [{"member": "-2%", "r²SCAN+rVV10": -2.3, "r²SCAN": -1.62, "PBEsol": -2.04, "LDA": -2.63}, {"member": "0%", "r²SCAN+rVV10": -4.04, "r²SCAN": -3.44, "PBEsol": -3.83, "LDA": -4.32}, {"member": "2%", "r²SCAN+rVV10": -6.15, "r²SCAN": -5.78, "PBEsol": -6.05, "LDA": -6.33}], "agreement": {"margin": 0.05, "all methods": {"on_each_member's_sign": {"agree": 3, "disagree": 0}, "on_each_pair's_order": {"agree": 3, "disagree": 0}}, "r²SCAN against r²SCAN+rVV10": {"on_each_member's_sign": {"agree": 3, "disagree": 0}, "on_each_pair's_order": {"agree": 3, "disagree": 0}, "mean_difference": 0.55, "mean_absolute_difference_as_percent_of_the_mean_size": 13.2, "mean_absolute_difference_in_changes_between_members_as_percent_of_their_mean_size": 8.1}, "PBEsol against r²SCAN+rVV10": {"on_each_member's_sign": {"agree": 3, "disagree": 0}, "on_each_pair's_order": {"agree": 3, "disagree": 0}, "mean_difference": 0.19, "mean_absolute_difference_as_percent_of_the_mean_size": 4.6, "mean_absolute_difference_in_changes_between_members_as_percent_of_their_mean_size": 4.2}, "LDA against r²SCAN+rVV10": {"on_each_member's_sign": {"agree": 3, "disagree": 0}, "on_each_pair's_order": {"agree": 3, "disagree": 0}, "mean_difference": -0.263, "mean_absolute_difference_as_percent_of_the_mean_size": 6.3, "mean_absolute_difference_in_changes_between_members_as_percent_of_their_mean_size": 3.9}}}, {"quantity": "the tetragonal phase's static permittivity normal to the film, with its fourfold axis in the film's plane", "methods_and_checks": ["DFT, for one domain at 0 K, from structures that the learned potential PET-MAD proposed. Each functional has its own relaxations. Against measurements, the static permittivity of stress-free cells in r²SCAN+rVV10 had errors of −31 to +145% (8 values) in HfO2 and its alloys and −11 to +27% (6 values) in ZrO2 and its alloys."], "members": [{"member": "-2%", "r²SCAN+rVV10": 43.5, "r²SCAN": 48.9, "PBEsol": 46.2, "LDA": 38.1}, {"member": "0%", "r²SCAN+rVV10": 59.2, "r²SCAN": 69.7, "PBEsol": 64.2, "LDA": 50.3}, {"member": "2%", "note": "In every method the tetragonal cell has distorted with the cell's own period, and only 11 to 23% of the Hf and Zr that could have eight bonds keep them. That can halve its permittivity.", "r²SCAN+rVV10": 35.0, "r²SCAN": 32.6, "PBEsol": 32.8, "LDA": 36.7}], "agreement": {"margin": 0.5, "all methods": {"on_each_member's_sign": {"agree": 3, "disagree": 0}, "on_each_pair's_order": {"agree": 3, "disagree": 0}}, "r²SCAN against r²SCAN+rVV10": {"on_each_member's_sign": {"agree": 3, "disagree": 0}, "on_each_pair's_order": {"agree": 3, "disagree": 0}, "mean_difference": 4.5, "mean_absolute_difference_as_percent_of_the_mean_size": 13.3, "mean_absolute_difference_in_changes_between_members_as_percent_of_their_mean_size": 53.3}, "PBEsol against r²SCAN+rVV10": {"on_each_member's_sign": {"agree": 3, "disagree": 0}, "on_each_pair's_order": {"agree": 3, "disagree": 0}, "mean_difference": 1.83, "mean_absolute_difference_as_percent_of_the_mean_size": 7.2, "mean_absolute_difference_in_changes_between_members_as_percent_of_their_mean_size": 29.8}, "LDA against r²SCAN+rVV10": {"on_each_member's_sign": {"agree": 3, "disagree": 0}, "on_each_pair's_order": {"agree": 3, "disagree": 0}, "mean_difference": -4.2, "mean_absolute_difference_as_percent_of_the_mean_size": 11.6, "mean_absolute_difference_in_changes_between_members_as_percent_of_their_mean_size": 43.8}}}, {"quantity": "the monoclinic phase's static permittivity normal to the film, with its long axis (when stress-free) along the film's normal and its twofold axis in the film's plane", "methods_and_checks": ["DFT, for one domain at 0 K, from structures that the learned potential PET-MAD proposed. Each functional has its own relaxations. Against measurements, the static permittivity of stress-free cells in r²SCAN+rVV10 had errors of −31 to +145% (8 values) in HfO2 and its alloys and −11 to +27% (6 values) in ZrO2 and its alloys."], "members": [{"member": "-2%", "r²SCAN+rVV10": 16.0, "r²SCAN": 16.2, "PBEsol": 16.5, "LDA": 15.7}, {"member": "0%", "r²SCAN+rVV10": 16.4, "r²SCAN": 16.8, "PBEsol": 17.0, "LDA": 16.0}], "agreement": {"margin": 0.2, "all methods": {"on_each_member's_sign": {"agree": 2, "disagree": 0}, "on_each_pair's_order": {"agree": 1, "disagree": 0}}, "r²SCAN against r²SCAN+rVV10": {"on_each_member's_sign": {"agree": 2, "disagree": 0}, "on_each_pair's_order": {"agree": 1, "disagree": 0}, "mean_difference": 0.3, "mean_absolute_difference_as_percent_of_the_mean_size": 1.9, "mean_absolute_difference_in_changes_between_members_as_percent_of_their_mean_size": 50.0}, "PBEsol against r²SCAN+rVV10": {"on_each_member's_sign": {"agree": 2, "disagree": 0}, "on_each_pair's_order": {"agree": 1, "disagree": 0}, "mean_difference": 0.55, "mean_absolute_difference_as_percent_of_the_mean_size": 3.4, "mean_absolute_difference_in_changes_between_members_as_percent_of_their_mean_size": 25.0}, "LDA against r²SCAN+rVV10": {"on_each_member's_sign": {"agree": 2, "disagree": 0}, "on_each_pair's_order": {"agree": 1, "disagree": 0}, "mean_difference": -0.35, "mean_absolute_difference_as_percent_of_the_mean_size": 2.2, "mean_absolute_difference_in_changes_between_members_as_percent_of_their_mean_size": 25.0}}}]}